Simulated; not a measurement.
{"formula": "HfB2", "space_group": "P6/mmm", "property": "the elastic constants, and the bulk, shear and Young's moduli, in a hybrid", "method": {"name": "small strains in a hybrid, starting from the crystal as relaxed in HSEsol", "program": "dft", "run_in": "HSEsol", "as_run": ["The DFT code strained the relaxed crystal in HSEsol. Its stresses are corrected for a coarse k-mesh by runs of r²SCAN. r²SCAN has next to no gap there, so that correction is rough."], "in_general": "The crystal is strained slightly along each independent direction, in the hybrid that relaxed it and its own magnetic order. Each cell's atoms are relaxed on a coarse k-mesh, and r²SCAN's change of stress on a fine one corrects for that, except in a magnetic or correlated insulator, or where a strain nearly closes r²SCAN's gap. The moduli are Hill's means at 0 K. The DFT code relaxes the crystal and each strained cell's atoms, and gives the stresses. Our own scripts combine them and fit the constants."}, "caution": "Some of these results are doubtful; see the notes after them.", "structure": {"cell": {"a": 3.122, "c": 3.452}, "sites": [["Hf", "1a", 0, 0, 0], ["B", "2d", "1/3", "2/3", 0.5]], "relaxed_in": "HSEsol", "starting_structure": "a measured one from the Crystallography Open Database"}, "values": {"bulk_modulus_in_GPa": 270, "shear_modulus_in_GPa": 273, "Young's_modulus_in_GPa": 613}, "notes_on_the_results": {"notes": ["The DFT code strained the relaxed crystal in HSEsol. Its stresses are corrected for a coarse k-mesh by runs of r²SCAN. r²SCAN has next to no gap there, so that correction is rough.", "Elastic constants in GPa (atoms relaxed under strains of about 2%, x along a and y in the plane of a and b): C₁₁ = 658, C₁₂ = 63.4, C₁₃ = 125, C₃₃ = 498, C₄₄ = 292.", "A polycrystal, by Hill's mean: bulk modulus 270 GPa, shear modulus 273 GPa, Young's modulus 613 GPa, Poisson's ratio 0.12.", "With 1,210 k-points on the coarse mesh in place of 900, the bulk and shear moduli are 270 and 272 GPa, and single strains' stiffnesses move by up to 1%.", "Held at the hybrid's lattice and not its own, and with its atoms relaxed, r²SCAN gives a bulk modulus of 274 GPa and a shear modulus of 264 GPa."], "on_the_method": {"caveats": ["With 1,210 k-points on the coarse mesh in place of 900, the bulk and shear moduli are 270 and 272 GPa, and single strains' stiffnesses move by up to 1%."]}}, "run_times": {"this_calculation": ["r²SCAN relaxation in a fixed cell for the elastic constants, 5 runs (3 atoms, 12,096 k-points): from 3 s (1 step) to 28 s (3 steps) on 16 vCPUs (AMD EPYC), summing to 66 s.", "HSEsol relaxation in a fixed cell for the elastic constants, 4 runs (3 atoms, 900 k-points): from 16 s (1 step) to 2.6 min (3 steps) on 16 vCPUs (AMD EPYC), summing to 5.7 min.", "r²SCAN single point for the elastic constants, 10 runs (3 atoms): from 1 s (1,210 k-points) to 9 s (12,096 k-points) on 4 vCPUs, summing to 38 s.", "r²SCAN single point for the elastic constants, 2 runs (3 atoms, 12,096 k-points): 9 s each on 16 vCPUs (AMD EPYC).", "HSEsol single point for the elastic constants, 4 runs (3 atoms, 1,210 k-points): 23 to 67 s each on 16 vCPUs (AMD EPYC), summing to 3.5 min.", "Together these used 2.8 vCPU-hours."]}}